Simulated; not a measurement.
{"formula": "NaAgZnF4", "space_group": "Imma", "property": "point defect", "of": {"defect": "F vacancy", "site": ["F", "8i", 0.2338, 0.25, 0.0404]}, "method": {"name": "HSE06 supercell at one k-point, with the atoms held where r²SCAN left them after a search in PBEsol, and corrected for its size", "program": "VASP 6.6.1, with our DFT code for the band gap and the permittivities, and pydefect 0.10.1 for the correction", "known_error": "Seven anion vacancies' levels were 0.5 eV from measured ones on average."}, "notes": ["Only the nearest neighbours are listed, so longer bonds may be left out.", "The remaining notes are on the crystal's structure and ground state.", "r²SCAN puts Cu's and Ag's filled d levels too high, so such a compound's gap is typically 1 to 2 eV too narrow, and can close."], "caution": "Some of these results are doubtful; see the notes after them.", "values": {"host_band_gap_eV": 3.78, "stable_charges": [1, -1], "transition_levels": [{"charges": "+1/-1", "above_valence_band_eV": 3.19, "below_conduction_band_eV": 0.59}]}, "structure": {"cell": {"a": 6.292, "b": 6.698, "c": 9.392}, "sites": [["Na", "4a", 0, 0, 0], ["Ag", "4e", 0, 0.25, 0.6296], ["Zn", "4c", 0.25, 0.25, 0.25], ["F", "8h", 0, 0.0468, 0.244], ["F", "8i", 0.2338, 0.25, 0.0404]], "relaxed_in": "r²SCAN", "starting_structure": "a calculated one from the Alexandria database"}, "ground_state": {"method": "r²SCAN", "program": "our DFT code", "energy_above_hull_meV_per_atom": 48, "magnetic_order": "none"}, "notes_on_the_results": {"notes": ["Charges from +1 to −1 were calculated, in a supercell of 84 atoms whose images lie 11.3 Å apart. There, at one mean-value k-point, away from Γ, VASP relaxed eight defect structures with PBEsol, and then, with r²SCAN, the best at each charge that the defect held. A relaxation stops, often at its first step in the second functional, once it is predicted to gain under 4 meV more in the first or 8 meV in the second, and that gain is counted. One that runs out of steps may have up to 50 meV left. The size correction (after Kumagai and Oba) uses a static permittivity of 5.4 to 6.9 by axis. Of two sites it is on the one that is lowest at a charge of +1, by 0.09 eV in PBEsol. Its other charges were started only there, and on another site its levels may differ.", "VASP then ran HSE06 on three of the defect's structures and on the perfect cell, with the atoms held. Those are the states that were stable in r²SCAN or might become so, and the hybrid hasn't tested any other charge. The valence-band top is the perfect cell's highest level, moved by r²SCAN's step from its k-point to the true top, and the gap of 3.8 eV is HSE06's by our DFT code.", "As the Fermi level rises through the gap, the defect's charge goes from +1 to −1. (+1/−1) lies 3.19 eV above the valence-band top and 0.59 eV below the conduction-band bottom. It takes more than one electron at once (negative U), and there the charge 0 lies 0.40 eV higher.", "Counting from the valence-band top, the study from r²SCAN's energies, in the same gap, has (+1/−1) at 2.84 eV.", "At a charge of +1, its nearest Zn (at first 1.97 Å away) moves about 0.35 Å outwards, its 2 nearest Na (at first 2.26 Å away) move about 0.2 Å outwards, and its nearest Ag (at first 2.31 Å away) moves about 0.75 Å outwards. At a charge of −1, one Ag atom nearby moves 1.9 Å towards the site, and then has 4 F at 2.27 to 2.60 Å, 1 Zn at 2.53 Å and 1 Ag at 2.64 Å, while 2 other Ag atoms move 1.0 to 1.9 Å.", "HSE06 often makes so wide a gap too narrow, by a few tenths of an eV or, in the widest, by over 2 eV, so levels may lie further from one edge or both than is given, and one just inside the true gap may be missed."]}, "run_times": {"this_property": ["Our DFT code, r²SCAN single point (14 atoms, 48 k-points): 10 s on 4 vCPUs (Intel Xeon).", "Our DFT code, HSE06 single point with band energies (14 atoms, 48 k-points, bands at 1 k-point): 52 s on 16 vCPUs (Intel Xeon).", "Our DFT code, r²SCAN single point with band energies (14 atoms, 5×5×5 k-mesh, bands at 4 k-points): 16 s on 4 vCPUs (Intel Xeon).", "Our DFT code, r²SCAN DFPT Γ-point phonons, permittivity and Born charges with their ground state (14 atoms, 72 k-points, further k-points of its own for the field's response): 79 s on 16 vCPUs (Intel Xeon).", "pydefect, finite-size charge corrections, 9 runs: 2 to 3 s each on 4 vCPUs, summing to 20 s.", "Its runs, timed or not, include those on the perfect crystal, and the semilocal search for the defect's structures."]}}